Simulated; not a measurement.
{"formula": "VMnAl2", "space_group": "F-43m", "property": "optical response and colour of a metal", "method": {"name": "r²SCAN", "program": "dft", "known_error": "In our tests on 21 metals, its reflectance near 633 nm missed the measured one by 4 percentage points in the median, but by 19 to 28 in copper, TiN and AuAl₂, and in an earlier test by 38 in VN."}, "notes": ["The spectrum is that of independent particles, without local fields or spin–orbit coupling. The free electrons' damping isn't calculated, but taken as 0.1 eV. The transitions between bands are smeared by 0.1 eV, and their lifetimes, which would smooth peaks and dips, are left out.", "A reflectance is a flat surface's at normal incidence, and the colour is that of its mirror reflection in daylight. They and ε are means over polarisations. The film is free-standing and has that mean ε, and the sunlight is AM1.5G. The sphere is far smaller than the wavelength, and a value for a range is a mean over photon energy. The dip is the lowest clear local minimum from 390 to 750 nm, and its place is only rough.", "These are the figures of the magnetic order that is given, and can change much with that order. The plasma energy and colour can be far off if the moments are false.", "The lowest plasmon is taken as the first energy at which ε₁ rises through zero with an ε₂ under 2, or under 5 if that zero is sharp. The strongest peak of energy loss can lie far higher. Over 8 eV ε₁ often grazes zero, so the plasmon can be many eV wide, and another zero could have counted. Its energy hasn't been tested against measurement.", "The remaining notes are on the crystal's structure and ground state.", "r²SCAN can give a metal moments that are too large, or that the real one lacks, and can choose the wrong order."], "values": {"unscreened_plasma_energy_of_free_electrons_eV": 2.59, "lowest_plasmon_eV": 18.26, "interband_onset_eV": null, "reflectance_percent": {"450 nm": 43, "550 nm": 47, "633 nm": 55, "650 nm": 57}, "permittivity_at_633_nm": {"ε1": -0.5, "ε2": 21}, "dip_in_reflectance": {"wavelength_nm": 470, "reflectance_percent": 42}, "interband_ε2": {"0.5 eV": 0.88, "0.75 eV": 3.4, "1 eV": 29, "1.25 eV": 26, "1.5 eV": 44, "2 eV": 20, "3 eV": 15, "5 eV": 13}, "plasmonic_quality_−ε1/ε2_at_633_nm": 0.02, "colour_CIELAB": {"L*": 75, "a*": 4, "b*": 6, "C*": 7}, "sunlight_absorbed_by_an_opaque_piece_percent": 47, "daylight_through_a_10_nm_film_percent": 27, "absorption_of_a_small_sphere_in_water_um2_per_um3": {"400 to 700 nm": 13, "700 to 1350 nm": 2.7}, "mean_interband_ε2_from_800_to_2500_nm": 21}, "structure": {"cell": {"a": 6.058}, "sites": [["V", "4a", 0, 0, 0], ["Mn", "4c", 0.25, 0.25, 0.25], ["Al", "4b", 0.5, 0.5, 0.5], ["Al", "4d", 0.75, 0.75, 0.75]], "relaxed_in": "r²SCAN", "starting_structure": "a calculated one from the Open Quantum Materials Database"}, "ground_state": {"method": "r²SCAN", "program": "dft", "energy_above_hull_meV_per_atom": 59, "magnetic_order": "ferrimagnetic"}, "notes_on_the_results": {"notes": ["The mean ε₁ first rises through zero at 0.44 eV, but with an ε₂ of 8.3 that is too damped to count as a plasmon. The lowest zero that is sharp, or has little loss, is the plasmon at 18.26 eV.", "Up to 8 eV, the mean ε₂ of the transitions between bands has local peaks of 46 at 1.6 eV, 18 at 3.3 eV and 18 at 4.3 eV. It is already over 1 at 0.3 eV, the lowest energy that is looked at, so no onset is given. But it falls under 1 higher up. Counting only energies below 5 eV, it stays there longest from 0.41 eV, and that stretch ends at 0.65 eV. A clear window, in which it stays under 1 just above the plasmon, is looked for only where the plasmon lies under 5 eV.", "Between 0.5 and 5 eV, a small sphere of it in water absorbs with its most prominent peak at 3.89 eV, where its cross-section for each volume is 26 μm² per μm³ and ε is 2.2 + 13i. By 5 eV that cross-section has risen further, to 40. The sphere's plasmon needs ε₁ near −3.5 and a small ε₂."]}, "run_times": {"this_property": ["r²SCAN single point with independent-particle optics (4 atoms, 16×16×16 k-mesh, 46 bands, k·p interpolation between the k-points, spin-polarised): 55 s on 4 vCPUs (AMD EPYC)."]}}